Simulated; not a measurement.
{"material": "amorphous Al₀.₅Dy₀.₅O₁.₀₉N₀.₂₇ on 4H-SiC", "family": "amorphous insulators on GaN and silicon carbide", "design": {"channel": "4H-SiC", "host": "Al", "guest": "Dy", "share": 0.5, "nitrogen": 0.2}, "what": "one periodic stack of amorphous Al₀.₅Dy₀.₅O₁.₀₉N₀.₂₇ and 4H-SiC(0001), with two interfaces", "formula": "Al22Dy22C120H24N14O57Si120", "method": "Quenched from the melt with the learned potential PET-MAD, and partly relaxed in r²SCAN (our DFT code) with the channel's inner planes held. The barriers use this stack's line-up, HSE06 edges for the channel, and dielectric-dependent PBE0 edges for the vibrating glass. The channel is two mirrored halves, whose backs are capped with hydrogen and face each other across a gap.", "check_against_measurements": {"summary": "Barriers for holes were compared with 18 photoemission values from three groups, mostly of simple oxides on GaN. A change of insulator within one group's values was 0.63 eV off, against 1.03 eV for predicting no change, but among the metal oxides alone it was hardly better than predicting no change. Barriers for electrons failed the same check (1.6 eV off, no better than no change), and oxynitrides, the interface's own dipole and the other properties are unchecked.", "properties": {"barrier for holes": {"bar": "missed, with an error in a change of 0.63 eV, where 0.5 was allowed and predicting no change gives 1.03", "least_change_taken_as_resolved": "0.65 eV"}}, "failed": {"barrier for electrons": "an error in a change of 1.63 eV, against a bar of 0.50 and 1.60 for predicting no change"}}, "known_limit": "Against 12 measured cases on GaN and SiC, ten of this method's conduction edges were within about 0.8 eV, as often high as low. MgO's was about 3 eV too low, and that of an oxide of Al and Ti 1.5 eV too high. So a change in the barrier for electrons between insulators was no better than predicting none. Where our DFT code holds a lanthanide's 4f shell in the core, it uses pslibrary's PAW files with an added f projector. That projector was set by agreement with VASP, so a repeat in VASP isn't wholly independent.", "caveats": ["The learned potential treated Dy as Y. DFT has Dy with its 4f shell in the core, so the edges leave out any 4f levels.", "By our own rule, a cell is partly crystallised if its cations' strongest Bragg peak is over half a perfect crystal's. Glassy ones have 0.15 to 0.4 of it, and some lie between.", "The hybrid's gaps of these glasses can miss those of real films by about 2 eV either way. Silica's is 9.9 eV against a measured 8.9 (Afanas'ev and Stesmans, 2000), and MgO's barriers on GaN are 2.3 eV for holes and 0.1 for electrons, against a measured 1.2 and 2.8 (Supardan and colleagues, 2019)."], "against_photoemission": "This very pair wasn't compared. In the check's Al₂O₃ on 4H-SiC, the insulator's conduction edge over the channel's valence edge is 0.82 eV below one group's measured value, and the barrier for holes is 0.71 eV above one group's measured value. In the check's Al₂Hf₂O₇ on 4H-SiC, the insulator's conduction edge over the channel's valence edge is 0.24 eV below one group's measured value, and the barrier for holes is 1.01 eV above one group's measured value. Nitrogen moves the valence edge, and this design may miss by another amount.", "quench_ps": 13.8, "partly_crystallised": false, "strongest_bragg_peak_of_the_cations": 0.177, "barriers_ev": {"electrons": 0.038, "holes": 1.689}, "r2scan_gap_at_one_k_point_ev": 2.342, "largest_force_left_ev_angstrom": 0.097, "structure_from_learned_potential": {"lattice_angstrom": [[9.228, 5.328, 0.0], [-9.228, 5.328, 0.0], [0.0, 0.0, 46.068]], "sites_fractional": [["Si", 0.0001, 0.5054, 0.5926], ["Si", 0.1653, 0.8366, 0.5964], ["Si", 0.0035, 0.0047, 0.5945], ["Si", 0.1715, 0.3377, 0.5952], ["Si", 0.3344, 0.6672, 0.5952], ["Si", 0.3332, 0.1713, 0.595], ["Si", 0.5019, 0.5028, 0.5948], ["Si", 0.662, 0.8368, 0.5955], ["Si", 0.4962, 0.9981, 0.5953], ["Si", 0.665, 0.3348, 0.5934], ["Si", 0.8308, 0.6717, 0.5934], ["Si", 0.8363, 0.1739, 0.5973], ["C", 0.1691, 0.6715, 0.5818], ["C", 0.332, 0.0026, 0.5819], ["C", 0.1676, 0.1706, 0.581], ["C", 0.3349, 0.5025, 0.5809], ["C", 0.4974, 0.8341, 0.5811], ["C", 0.4996, 0.3358, 0.5807], ["C", 0.6648, 0.6715, 0.581], ["C", 0.8334, 0.0041, 0.583], ["C", 0.6667, 0.1665, 0.5822], ["C", 0.8322, 0.5036, 0.5805], ["C", 0.0005, 0.8366, 0.5811], ["C", 0.002, 0.3367, 0.5815], ["Si", 0.1677, 0.668, 0.5404], ["Si", 0.3329, 0.0003, 0.5407], ["Si", 0.1669, 0.1675, 0.5402], ["Si", 0.3334, 0.5003, 0.5402], ["Si", 0.4994, 0.8332, 0.5402], ["Si", 0.4995, 0.3336, 0.54], ["Si", 0.666, 0.6676, 0.5401], ["Si", 0.8331, 0.001, 0.5409], ["Si", 0.6669, 0.1661, 0.5407], ["Si", 0.8329, 0.5005, 0.5397], ["Si", 0.0005, 0.8341, 0.5402], ["Si", 0.0003, 0.3332, 0.5404], ["C", 0.1667, 0.5, 0.5267], ["C", 0.3333, 0.8333, 0.5267], ["C", 0.1667, 1.0, 0.5267], ["C", 0.3333, 0.3333, 0.5267], ["C", 0.5, 0.6667, 0.5267], ["C", 0.5, 0.1667, 0.5267], ["C", 0.6667, 0.5, 0.5267], ["C", 0.8333, 0.8333, 0.5267], ["C", 0.6667, 1.0, 0.5267], ["C", 0.8333, 0.3333, 0.5267], ["C", 0.0, 0.6667, 0.5267], ["C", 0.0, 0.1667, 0.5267], ["Si", 0.1667, 0.5, 0.4856], ["Si", 0.3333, 0.8333, 0.4856], ["Si", 0.1667, 1.0, 0.4856], ["Si", 0.3333, 0.3333, 0.4856], ["Si", 0.5, 0.6667, 0.4856], ["Si", 0.5, 0.1667, 0.4856], ["Si", 0.6667, 0.5, 0.4856], ["Si", 0.8333, 0.8333, 0.4856], ["Si", 0.6667, 1.0, 0.4856], ["Si", 0.8333, 0.3333, 0.4856], ["Si", 0.0, 0.6667, 0.4856], ["Si", 0.0, 0.1667, 0.4856], ["C", 0.1667, 0.6667, 0.4719], ["C", 0.3333, 0.0, 0.4719], ["C", 0.1667, 0.1667, 0.4719], ["C", 0.3333, 0.5, 0.4719], ["C", 0.5, 0.8333, 0.4719], ["C", 0.5, 0.3333, 0.4719], ["C", 0.6667, 0.6667, 0.4719], ["C", 0.8333, 0.0, 0.4719], ["C", 0.6667, 0.1667, 0.4719], ["C", 0.8333, 0.5, 0.4719], ["C", 0.0, 0.8333, 0.4719], ["C", 0.0, 0.3333, 0.4719], ["Si", 0.1667, 0.6667, 0.4309], ["Si", 0.3333, 0.0, 0.4309], ["Si", 0.1667, 0.1667, 0.4309], ["Si", 0.3333, 0.5, 0.4309], ["Si", 0.5, 0.8333, 0.4309], ["Si", 0.5, 0.3333, 0.4309], ["Si", 0.6667, 0.6667, 0.4309], ["Si", 0.8333, 0.0, 0.4309], ["Si", 0.6667, 0.1667, 0.4309], ["Si", 0.8333, 0.5, 0.4309], ["Si", 0.0, 0.8333, 0.4309], ["Si", 0.0, 0.3333, 0.4309], ["C", 1.0, 0.5, 0.4174], ["C", 0.1667, 0.8333, 0.4174], ["C", 0.0, 0.0, 0.4174], ["C", 0.1667, 0.3333, 0.4174], ["C", 0.3333, 0.6667, 0.4174], ["C", 0.3333, 0.1667, 0.4174], ["C", 0.5, 0.5, 0.4174], ["C", 0.6667, 0.8333, 0.4174], ["C", 0.5, 1.0, 0.4174], ["C", 0.6667, 0.3333, 0.4174], ["C", 0.8333, 0.6667, 0.4174], ["C", 0.8333, 0.1667, 0.4174], ["Si", 1.0, 0.5, 0.3762], ["Si", 0.1667, 0.8333, 0.3762], ["Si", 0.0, 0.0, 0.3762], ["Si", 0.1667, 0.3333, 0.3762], ["Si", 0.3333, 0.6667, 0.3762], ["Si", 0.3333, 0.1667, 0.3762], ["Si", 0.5, 0.5, 0.3762], ["Si", 0.6667, 0.8333, 0.3762], ["Si", 0.5, 1.0, 0.3762], ["Si", 0.6667, 0.3333, 0.3762], ["Si", 0.8333, 0.6667, 0.3762], ["Si", 0.8333, 0.1667, 0.3762], ["C", 0.1667, 0.6667, 0.3626], ["C", 0.3333, 0.0, 0.3626], ["C", 0.1667, 0.1667, 0.3626], ["C", 0.3333, 0.5, 0.3626], ["C", 0.5, 0.8333, 0.3626], ["C", 0.5, 0.3333, 0.3626], ["C", 0.6667, 0.6667, 0.3626], ["C", 0.8333, 0.0, 0.3626], ["C", 0.6667, 0.1667, 0.3626], ["C", 0.8333, 0.5, 0.3626], ["C", 0.0, 0.8333, 0.3626], ["C", 0.0, 0.3333, 0.3626], ["H", 0.1667, 0.6667, 0.3393], ["H", 0.3333, 0.0, 0.3393], ["H", 0.1667, 0.1667, 0.3393], ["H", 0.3333, 0.5, 0.3393], ["H", 0.5, 0.8333, 0.3393], ["H", 0.5, 0.3333, 0.3393], ["H", 0.6667, 0.6667, 0.3393], ["H", 0.8333, 0.0, 0.3393], ["H", 0.6667, 0.1667, 0.3393], ["H", 0.8333, 0.5, 0.3393], ["H", 0.0, 0.8333, 0.3393], ["H", 0.0, 0.3333, 0.3393], ["Si", 0.9969, 0.4978, 0.0002], ["Si", 0.1674, 0.8356, 0.0013], ["Si", 0.9971, 0.0028, 0.0006], ["Si", 0.1605, 0.3335, 0.998], ["Si", 0.3259, 0.6646, 0.001], ["Si", 0.3322, 0.1656, 0.9972], ["Si", 0.4981, 0.4971, 0.9981], ["Si", 0.6636, 0.8296, 0.998], ["Si", 0.4986, 0.997, 0.0011], ["Si", 0.6669, 0.3353, 0.9984], ["Si", 0.8346, 0.6675, 0.0003], ["Si", 0.8323, 0.1665, 0.0023], ["C", 0.1615, 0.6665, 0.0143], ["C", 0.333, 0.0007, 0.0139], ["C", 0.1657, 0.1678, 0.0123], ["C", 0.3318, 0.4991, 0.0126], ["C", 0.4978, 0.8298, 0.0135], ["C", 0.4985, 0.3319, 0.0124], ["C", 0.6654, 0.6644, 0.0124], ["C", 0.8298, 0.9972, 0.0141], ["C", 0.6644, 0.1673, 0.0133], ["C", 0.832, 0.5005, 0.0134], ["C", 0.9998, 0.8358, 0.0134], ["C", 0.9978, 0.3335, 0.0146], ["Si", 0.1657, 0.6666, 0.055], ["Si", 0.3333, 0.0006, 0.0547], ["Si", 0.1668, 0.1673, 0.0539], ["Si", 0.3334, 0.4995, 0.054], ["Si", 0.4999, 0.8324, 0.0545], ["Si", 0.4996, 0.333, 0.0538], ["Si", 0.6659, 0.6659, 0.054], ["Si", 0.8328, 0.9992, 0.0548], ["Si", 0.6661, 0.1673, 0.0546], ["Si", 0.8327, 0.4998, 0.0545], ["Si", 1.0, 0.8339, 0.0549], ["Si", 0.0002, 0.3335, 0.0549], ["C", 0.1667, 0.5, 0.0682], ["C", 0.3333, 0.8333, 0.0682], ["C", 0.1667, 1.0, 0.0682], ["C", 0.3333, 0.3333, 0.0682], ["C", 0.5, 0.6667, 0.0682], ["C", 0.5, 0.1667, 0.0682], ["C", 0.6667, 0.5, 0.0682], ["C", 0.8333, 0.8333, 0.0682], ["C", 0.6667, 1.0, 0.0682], ["C", 0.8333, 0.3333, 0.0682], ["C", 0.0, 0.6667, 0.0682], ["C", 0.0, 0.1667, 0.0682], ["Si", 0.1667, 0.5, 0.1093], ["Si", 0.3333, 0.8333, 0.1093], ["Si", 0.1667, 1.0, 0.1093], ["Si", 0.3333, 0.3333, 0.1093], ["Si", 0.5, 0.6667, 0.1093], ["Si", 0.5, 0.1667, 0.1093], ["Si", 0.6667, 0.5, 0.1093], ["Si", 0.8333, 0.8333, 0.1093], ["Si", 0.6667, 1.0, 0.1093], ["Si", 0.8333, 0.3333, 0.1093], ["Si", 0.0, 0.6667, 0.1093], ["Si", 0.0, 0.1667, 0.1093], ["C", 0.1667, 0.6667, 0.123], ["C", 0.3333, 0.0, 0.123], ["C", 0.1667, 0.1667, 0.123], ["C", 0.3333, 0.5, 0.123], ["C", 0.5, 0.8333, 0.123], ["C", 0.5, 0.3333, 0.123], ["C", 0.6667, 0.6667, 0.123], ["C", 0.8333, 0.0, 0.123], ["C", 0.6667, 0.1667, 0.123], ["C", 0.8333, 0.5, 0.123], ["C", 0.0, 0.8333, 0.123], ["C", 0.0, 0.3333, 0.123], ["Si", 0.1667, 0.6667, 0.164], ["Si", 0.3333, 0.0, 0.164], ["Si", 0.1667, 0.1667, 0.164], ["Si", 0.3333, 0.5, 0.164], ["Si", 0.5, 0.8333, 0.164], ["Si", 0.5, 0.3333, 0.164], ["Si", 0.6667, 0.6667, 0.164], ["Si", 0.8333, 0.0, 0.164], ["Si", 0.6667, 0.1667, 0.164], ["Si", 0.8333, 0.5, 0.164], ["Si", 0.0, 0.8333, 0.164], ["Si", 0.0, 0.3333, 0.164], ["C", 1.0, 0.5, 0.1775], ["C", 0.1667, 0.8333, 0.1775], ["C", 0.0, 0.0, 0.1775], ["C", 0.1667, 0.3333, 0.1775], ["C", 0.3333, 0.6667, 0.1775], ["C", 0.3333, 0.1667, 0.1775], ["C", 0.5, 0.5, 0.1775], ["C", 0.6667, 0.8333, 0.1775], ["C", 0.5, 1.0, 0.1775], ["C", 0.6667, 0.3333, 0.1775], ["C", 0.8333, 0.6667, 0.1775], ["C", 0.8333, 0.1667, 0.1775], ["Si", 1.0, 0.5, 0.2186], ["Si", 0.1667, 0.8333, 0.2186], ["Si", 0.0, 0.0, 0.2186], ["Si", 0.1667, 0.3333, 0.2186], ["Si", 0.3333, 0.6667, 0.2186], ["Si", 0.3333, 0.1667, 0.2186], ["Si", 0.5, 0.5, 0.2186], ["Si", 0.6667, 0.8333, 0.2186], ["Si", 0.5, 1.0, 0.2186], ["Si", 0.6667, 0.3333, 0.2186], ["Si", 0.8333, 0.6667, 0.2186], ["Si", 0.8333, 0.1667, 0.2186], ["C", 0.1667, 0.6667, 0.2323], ["C", 0.3333, 0.0, 0.2323], ["C", 0.1667, 0.1667, 0.2323], ["C", 0.3333, 0.5, 0.2323], ["C", 0.5, 0.8333, 0.2323], ["C", 0.5, 0.3333, 0.2323], ["C", 0.6667, 0.6667, 0.2323], ["C", 0.8333, 0.0, 0.2323], ["C", 0.6667, 0.1667, 0.2323], ["C", 0.8333, 0.5, 0.2323], ["C", 0.0, 0.8333, 0.2323], ["C", 0.0, 0.3333, 0.2323], ["H", 0.1667, 0.6667, 0.2555], ["H", 0.3333, 0.0, 0.2555], ["H", 0.1667, 0.1667, 0.2555], ["H", 0.3333, 0.5, 0.2555], ["H", 0.5, 0.8333, 0.2555], ["H", 0.5, 0.3333, 0.2555], ["H", 0.6667, 0.6667, 0.2555], ["H", 0.8333, 0.0, 0.2555], ["H", 0.6667, 0.1667, 0.2555], ["H", 0.8333, 0.5, 0.2555], ["H", 0.0, 0.8333, 0.2555], ["H", 0.0, 0.3333, 0.2555], ["O", 0.8562, 0.1381, 0.7373], ["Dy", 0.2136, 0.3125, 0.7636], ["Al", 0.8132, 0.7158, 0.7097], ["O", 0.1894, 0.7944, 0.8701], ["Dy", 0.3035, 0.3213, 0.9357], ["O", 0.4729, 0.7943, 0.8856], ["N", 0.8454, 0.35, 0.8467], ["Al", 0.0224, 0.8871, 0.7581], ["O", 0.6619, 0.3357, 0.6288], ["O", 0.6759, 0.3292, 0.6857], ["Dy", 0.9183, 0.9387, 0.8216], ["O", 0.5661, 0.036, 0.6867], ["O", 0.0374, 0.3298, 0.8004], ["O", 0.8598, 0.2037, 0.6332], ["Dy", 0.6801, 0.5958, 0.7775], ["O", 0.2561, 0.031, 0.6818], ["O", 0.729, 0.4201, 0.7799], ["N", 0.0285, 0.4091, 0.6831], ["O", 0.2987, 0.6638, 0.9658], ["Al", 0.421, 0.3983, 0.8155], ["Al", 0.6766, 0.3711, 0.7239], ["O", 0.1572, 0.2456, 0.7152], ["N", 0.7413, 0.106, 0.8018], ["O", 0.7857, 0.0562, 0.9144], ["Dy", 0.3929, 0.552, 0.8788], ["O", 0.2005, 0.5229, 0.852], ["Al", 0.7122, 0.6478, 0.8591], ["O", 0.0089, 0.8469, 0.9126], ["O", 0.6733, 0.7485, 0.6925], ["Dy", 0.8297, 0.5122, 0.6565], ["O", 0.1677, 0.8532, 0.9642], ["Dy", 0.3532, 0.6822, 0.7681], ["O", 0.522, 0.0233, 0.8559], ["N", 0.7313, 0.8182, 0.8459], ["Al", 0.1438, 0.8415, 0.6689], ["O", 0.4362, 0.3442, 0.7791], ["Al", 0.1597, 0.5028, 0.9439], ["O", 0.6146, 0.5974, 0.8936], ["O", 0.8224, 0.6743, 0.6288], ["Dy", 0.6337, 0.3106, 0.8568], ["N", 0.1799, 0.3496, 0.6334], ["O", 0.9767, 0.9868, 0.9632], ["N", 0.6673, 0.8353, 0.9609], ["Al", 0.9784, 0.0754, 0.7244], ["O", 0.8314, 0.1568, 0.9667], ["Al", 0.0508, 0.8394, 0.8767], ["O", 0.441, 0.844, 0.7336], ["O", 0.8962, 0.6786, 0.8626], ["Dy", 0.6344, 0.9929, 0.7581], ["O", 0.2539, 0.2916, 0.8882], ["Dy", 0.8308, 0.307, 0.9325], ["Dy", 0.8086, 0.2052, 0.6943], ["Al", 0.5491, 0.0358, 0.8167], ["O", 0.7186, 0.3853, 0.9026], ["O", 0.2507, 0.78, 0.687], ["O", 0.6517, 0.8415, 0.6313], ["Dy", 0.7016, 0.9702, 0.8717], ["O", 0.8966, 0.7878, 0.7855], ["O", 0.1576, 0.8337, 0.6315], ["Al", 0.3541, 0.5065, 0.6482], ["O", 0.5093, 0.1776, 0.8129], ["O", 0.3802, 0.9517, 0.9145], ["Al", 0.0075, 0.8446, 0.9491], ["O", 0.3312, 0.1776, 0.6305], ["O", 0.5035, 0.489, 0.9621], ["O", 0.0922, 0.996, 0.8562], ["N", 0.168, 0.492, 0.7429], ["N", 0.5846, 0.4888, 0.8355], ["Al", 0.1399, 0.1786, 0.8613], ["Al", 0.8194, 0.0037, 0.9485], ["O", 0.9315, 0.0607, 0.6854], ["Dy", 0.3584, 0.9791, 0.7218], ["O", 0.0135, 0.0091, 0.6303], ["O", 0.0383, 0.4607, 0.9125], ["O", 0.24, 0.2846, 0.8295], ["Dy", 0.8759, 0.333, 0.769], ["O", 0.344, 0.6577, 0.6314], ["Al", 0.5341, 0.6025, 0.7141], ["O", 0.0003, 0.4922, 0.9647], ["Al", 0.5512, 0.2633, 0.7792], ["O", 0.9039, 0.8791, 0.7297], ["Al", 0.0245, 0.3673, 0.645], ["N", 0.9519, 0.7241, 0.6841], ["O", 0.5309, 0.6578, 0.7515], ["Al", 0.3742, 0.8893, 0.8792], ["N", 0.15, 0.3409, 0.9616], ["Dy", 0.6861, 0.5308, 0.9324], ["O", 0.9949, 0.502, 0.6285], ["O", 0.1414, 0.8311, 0.7445], ["Al", 0.1848, 0.4258, 0.7056], ["Al", 0.1884, 0.4224, 0.8227], ["O", 0.3258, 0.5525, 0.9211], ["O", 0.4824, 0.9821, 0.9655], ["Al", 0.8845, 0.2298, 0.8272], ["Dy", 0.0137, 0.5389, 0.8712], ["O", 0.6876, 0.3515, 0.9629], ["O", 0.4969, 0.5036, 0.6302], ["N", 0.5679, 0.1826, 0.7445], ["N", 0.3311, 0.1546, 0.9601], ["Dy", 0.8271, 0.8542, 0.6563], ["O", 0.3398, 0.5067, 0.7994], ["N", 0.6714, 0.5423, 0.726], ["O", 0.8576, 0.6834, 0.9638], ["N", 0.3714, 0.5321, 0.6885], ["Dy", 0.474, 0.7967, 0.9357], ["Dy", 0.0705, 0.6152, 0.7168], ["Dy", 0.4986, 0.1623, 0.6572], ["O", 0.4867, 0.9859, 0.6308], ["O", 0.8609, 0.4168, 0.7277], ["O", 0.4591, 0.886, 0.7935], ["Dy", 0.4684, 0.8205, 0.6679], ["Al", 0.3443, 0.0023, 0.9481], ["O", 0.0781, 0.0757, 0.7617], ["Dy", 0.158, 0.1606, 0.6636], ["O", 0.9591, 0.143, 0.8491]]}, "structure_after_r2scan": {"lattice_angstrom": [[9.228, 5.328, 0.0], [-9.228, 5.328, 0.0], [0.0, 0.0, 46.068]], "sites_fractional": [["Si", 0.0009, 0.5036, 0.593], ["Si", 0.1661, 0.8349, 0.5963], ["Si", 0.0043, 0.0033, 0.5945], ["Si", 0.1729, 0.3362, 0.5951], ["Si", 0.3351, 0.6654, 0.5953], ["Si", 0.3343, 0.1697, 0.5951], ["Si", 0.5028, 0.5017, 0.5948], ["Si", 0.6633, 0.8354, 0.5956], ["Si", 0.4972, 0.9967, 0.5952], ["Si", 0.6652, 0.3332, 0.5937], ["Si", 0.8316, 0.6697, 0.5936], ["Si", 0.837, 0.1724, 0.5973], ["C", 0.1694, 0.6697, 0.582], ["C", 0.3329, 0.0012, 0.582], ["C", 0.1685, 0.1689, 0.5811], ["C", 0.3358, 0.5014, 0.5808], ["C", 0.4984, 0.8328, 0.5813], ["C", 0.5004, 0.3347, 0.5808], ["C", 0.6661, 0.6702, 0.5811], ["C", 0.8343, 0.0031, 0.583], ["C", 0.6674, 0.1655, 0.5823], ["C", 0.833, 0.502, 0.5809], ["C", 0.001, 0.8351, 0.5813], ["C", 0.0028, 0.3355, 0.5816], ["Si", 0.1677, 0.6676, 0.5405], ["Si", 0.333, 0.0001, 0.5407], ["Si", 0.1671, 0.1672, 0.5402], ["Si", 0.3336, 0.5001, 0.5402], ["Si", 0.4995, 0.8329, 0.5403], ["Si", 0.4997, 0.3334, 0.5401], ["Si", 0.6661, 0.6674, 0.5402], ["Si", 0.8332, 0.0007, 0.541], ["Si", 0.6669, 0.1659, 0.5407], ["Si", 0.833, 0.5003, 0.5399], ["Si", 0.0004, 0.8338, 0.5403], ["Si", 0.0005, 0.3331, 0.5404], ["C", 0.1667, 0.5, 0.5267], ["C", 0.3333, 0.8333, 0.5267], ["C", 0.1667, 1.0, 0.5267], ["C", 0.3333, 0.3333, 0.5267], ["C", 0.5, 0.6667, 0.5267], ["C", 0.5, 0.1667, 0.5267], ["C", 0.6667, 0.5, 0.5267], ["C", 0.8333, 0.8333, 0.5267], ["C", 0.6667, 1.0, 0.5267], ["C", 0.8333, 0.3333, 0.5267], ["C", 0.0, 0.6667, 0.5267], ["C", 0.0, 0.1667, 0.5267], ["Si", 0.1667, 0.5, 0.4856], ["Si", 0.3333, 0.8333, 0.4856], ["Si", 0.1667, 1.0, 0.4856], ["Si", 0.3333, 0.3333, 0.4856], ["Si", 0.5, 0.6667, 0.4856], ["Si", 0.5, 0.1667, 0.4856], ["Si", 0.6667, 0.5, 0.4856], ["Si", 0.8333, 0.8333, 0.4856], ["Si", 0.6667, 1.0, 0.4856], ["Si", 0.8333, 0.3333, 0.4856], ["Si", 0.0, 0.6667, 0.4856], ["Si", 0.0, 0.1667, 0.4856], ["C", 0.1667, 0.6667, 0.4719], ["C", 0.3333, 0.0, 0.4719], ["C", 0.1667, 0.1667, 0.4719], ["C", 0.3333, 0.5, 0.4719], ["C", 0.5, 0.8333, 0.4719], ["C", 0.5, 0.3333, 0.4719], ["C", 0.6667, 0.6667, 0.4719], ["C", 0.8333, 0.0, 0.4719], ["C", 0.6667, 0.1667, 0.4719], ["C", 0.8333, 0.5, 0.4719], ["C", 0.0, 0.8333, 0.4719], ["C", 0.0, 0.3333, 0.4719], ["Si", 0.1667, 0.6667, 0.4309], ["Si", 0.3333, 0.0, 0.4309], ["Si", 0.1667, 0.1667, 0.4309], ["Si", 0.3333, 0.5, 0.4309], ["Si", 0.5, 0.8333, 0.4309], ["Si", 0.5, 0.3333, 0.4309], ["Si", 0.6667, 0.6667, 0.4309], ["Si", 0.8333, 0.0, 0.4309], ["Si", 0.6667, 0.1667, 0.4309], ["Si", 0.8333, 0.5, 0.4309], ["Si", 0.0, 0.8333, 0.4309], ["Si", 0.0, 0.3333, 0.4309], ["C", 1.0, 0.5, 0.4174], ["C", 0.1667, 0.8333, 0.4174], ["C", 0.0, 0.0, 0.4174], ["C", 0.1667, 0.3333, 0.4174], ["C", 0.3333, 0.6667, 0.4174], ["C", 0.3333, 0.1667, 0.4174], ["C", 0.5, 0.5, 0.4174], ["C", 0.6667, 0.8333, 0.4174], ["C", 0.5, 1.0, 0.4174], ["C", 0.6667, 0.3333, 0.4174], ["C", 0.8333, 0.6667, 0.4174], ["C", 0.8333, 0.1667, 0.4174], ["Si", 1.0, 0.5, 0.3762], ["Si", 0.1667, 0.8333, 0.3762], ["Si", 0.0, 0.0, 0.3762], ["Si", 0.1667, 0.3333, 0.3762], ["Si", 0.3333, 0.6667, 0.3762], ["Si", 0.3333, 0.1667, 0.3762], ["Si", 0.5, 0.5, 0.3762], ["Si", 0.6667, 0.8333, 0.3762], ["Si", 0.5, 1.0, 0.3762], ["Si", 0.6667, 0.3333, 0.3762], ["Si", 0.8333, 0.6667, 0.3762], ["Si", 0.8333, 0.1667, 0.3762], ["C", 0.1667, 0.6667, 0.3626], ["C", 0.3333, 0.0, 0.3626], ["C", 0.1667, 0.1667, 0.3626], ["C", 0.3333, 0.5, 0.3626], ["C", 0.5, 0.8333, 0.3626], ["C", 0.5, 0.3333, 0.3626], ["C", 0.6667, 0.6667, 0.3626], ["C", 0.8333, 0.0, 0.3626], ["C", 0.6667, 0.1667, 0.3626], ["C", 0.8333, 0.5, 0.3626], ["C", 0.0, 0.8333, 0.3626], ["C", 0.0, 0.3333, 0.3626], ["H", 0.1667, 0.6667, 0.3393], ["H", 0.3333, 0.0, 0.3393], ["H", 0.1667, 0.1667, 0.3393], ["H", 0.3333, 0.5, 0.3393], ["H", 0.5, 0.8333, 0.3393], ["H", 0.5, 0.3333, 0.3393], ["H", 0.6667, 0.6667, 0.3393], ["H", 0.8333, 0.0, 0.3393], ["H", 0.6667, 0.1667, 0.3393], ["H", 0.8333, 0.5, 0.3393], ["H", 0.0, 0.8333, 0.3393], ["H", 0.0, 0.3333, 0.3393], ["Si", 0.9975, 0.4962, 0.0001], ["Si", 0.1678, 0.8338, 0.0013], ["Si", 0.9976, 0.0008, 0.0008], ["Si", 0.1614, 0.3316, 0.9982], ["Si", 0.3264, 0.6631, 0.0012], ["Si", 0.333, 0.1639, 0.9975], ["Si", 0.4993, 0.4956, 0.9981], ["Si", 0.6637, 0.8287, 0.9982], ["Si", 0.4981, 0.9954, 0.0012], ["Si", 0.668, 0.3333, 0.9984], ["Si", 0.835, 0.666, 0.0], ["Si", 0.8325, 0.1648, 0.0024], ["C", 0.1619, 0.6652, 0.0142], ["C", 0.333, 0.999, 0.014], ["C", 0.1661, 0.166, 0.0123], ["C", 0.3329, 0.498, 0.0126], ["C", 0.4978, 0.8287, 0.0136], ["C", 0.4996, 0.3306, 0.0124], ["C", 0.6662, 0.6634, 0.0122], ["C", 0.8307, 0.9962, 0.0142], ["C", 0.6646, 0.1654, 0.0133], ["C", 0.8327, 0.4995, 0.0132], ["C", 0.9999, 0.8339, 0.0133], ["C", 0.998, 0.332, 0.0146], ["Si", 0.1656, 0.6664, 0.055], ["Si", 0.3332, 0.0002, 0.0547], ["Si", 0.1668, 0.167, 0.0539], ["Si", 0.3336, 0.4993, 0.054], ["Si", 0.4998, 0.8321, 0.0546], ["Si", 0.4998, 0.3327, 0.0538], ["Si", 0.6661, 0.6656, 0.0539], ["Si", 0.8329, 0.999, 0.0548], ["Si", 0.6659, 0.1669, 0.0545], ["Si", 0.8329, 0.4997, 0.0544], ["Si", 1.0, 0.8335, 0.0548], ["Si", 0.0001, 0.3333, 0.0548], ["C", 0.1667, 0.5, 0.0682], ["C", 0.3333, 0.8333, 0.0682], ["C", 0.1667, 1.0, 0.0682], ["C", 0.3333, 0.3333, 0.0682], ["C", 0.5, 0.6667, 0.0682], ["C", 0.5, 0.1667, 0.0682], ["C", 0.6667, 0.5, 0.0682], ["C", 0.8333, 0.8333, 0.0682], ["C", 0.6667, 1.0, 0.0682], ["C", 0.8333, 0.3333, 0.0682], ["C", 0.0, 0.6667, 0.0682], ["C", 0.0, 0.1667, 0.0682], ["Si", 0.1667, 0.5, 0.1093], ["Si", 0.3333, 0.8333, 0.1093], ["Si", 0.1667, 1.0, 0.1093], ["Si", 0.3333, 0.3333, 0.1093], ["Si", 0.5, 0.6667, 0.1093], ["Si", 0.5, 0.1667, 0.1093], ["Si", 0.6667, 0.5, 0.1093], ["Si", 0.8333, 0.8333, 0.1093], ["Si", 0.6667, 1.0, 0.1093], ["Si", 0.8333, 0.3333, 0.1093], ["Si", 0.0, 0.6667, 0.1093], ["Si", 0.0, 0.1667, 0.1093], ["C", 0.1667, 0.6667, 0.123], ["C", 0.3333, 0.0, 0.123], ["C", 0.1667, 0.1667, 0.123], ["C", 0.3333, 0.5, 0.123], ["C", 0.5, 0.8333, 0.123], ["C", 0.5, 0.3333, 0.123], ["C", 0.6667, 0.6667, 0.123], ["C", 0.8333, 0.0, 0.123], ["C", 0.6667, 0.1667, 0.123], ["C", 0.8333, 0.5, 0.123], ["C", 0.0, 0.8333, 0.123], ["C", 0.0, 0.3333, 0.123], ["Si", 0.1667, 0.6667, 0.164], ["Si", 0.3333, 0.0, 0.164], ["Si", 0.1667, 0.1667, 0.164], ["Si", 0.3333, 0.5, 0.164], ["Si", 0.5, 0.8333, 0.164], ["Si", 0.5, 0.3333, 0.164], ["Si", 0.6667, 0.6667, 0.164], ["Si", 0.8333, 0.0, 0.164], ["Si", 0.6667, 0.1667, 0.164], ["Si", 0.8333, 0.5, 0.164], ["Si", 0.0, 0.8333, 0.164], ["Si", 0.0, 0.3333, 0.164], ["C", 1.0, 0.5, 0.1775], ["C", 0.1667, 0.8333, 0.1775], ["C", 0.0, 0.0, 0.1775], ["C", 0.1667, 0.3333, 0.1775], ["C", 0.3333, 0.6667, 0.1775], ["C", 0.3333, 0.1667, 0.1775], ["C", 0.5, 0.5, 0.1775], ["C", 0.6667, 0.8333, 0.1775], ["C", 0.5, 1.0, 0.1775], ["C", 0.6667, 0.3333, 0.1775], ["C", 0.8333, 0.6667, 0.1775], ["C", 0.8333, 0.1667, 0.1775], ["Si", 1.0, 0.5, 0.2186], ["Si", 0.1667, 0.8333, 0.2186], ["Si", 0.0, 0.0, 0.2186], ["Si", 0.1667, 0.3333, 0.2186], ["Si", 0.3333, 0.6667, 0.2186], ["Si", 0.3333, 0.1667, 0.2186], ["Si", 0.5, 0.5, 0.2186], ["Si", 0.6667, 0.8333, 0.2186], ["Si", 0.5, 1.0, 0.2186], ["Si", 0.6667, 0.3333, 0.2186], ["Si", 0.8333, 0.6667, 0.2186], ["Si", 0.8333, 0.1667, 0.2186], ["C", 0.1667, 0.6667, 0.2323], ["C", 0.3333, 0.0, 0.2323], ["C", 0.1667, 0.1667, 0.2323], ["C", 0.3333, 0.5, 0.2323], ["C", 0.5, 0.8333, 0.2323], ["C", 0.5, 0.3333, 0.2323], ["C", 0.6667, 0.6667, 0.2323], ["C", 0.8333, 0.0, 0.2323], ["C", 0.6667, 0.1667, 0.2323], ["C", 0.8333, 0.5, 0.2323], ["C", 0.0, 0.8333, 0.2323], ["C", 0.0, 0.3333, 0.2323], ["H", 0.1667, 0.6667, 0.2555], ["H", 0.3333, 0.0, 0.2555], ["H", 0.1667, 0.1667, 0.2555], ["H", 0.3333, 0.5, 0.2555], ["H", 0.5, 0.8333, 0.2555], ["H", 0.5, 0.3333, 0.2555], ["H", 0.6667, 0.6667, 0.2555], ["H", 0.8333, 0.0, 0.2555], ["H", 0.6667, 0.1667, 0.2555], ["H", 0.8333, 0.5, 0.2555], ["H", 0.0, 0.8333, 0.2555], ["H", 0.0, 0.3333, 0.2555], ["O", 0.8654, 0.1349, 0.7376], ["Dy", 0.2222, 0.3043, 0.7641], ["Al", 0.8203, 0.7112, 0.71], ["O", 0.1971, 0.7906, 0.8698], ["Dy", 0.3057, 0.3175, 0.936], ["O", 0.4801, 0.7921, 0.8863], ["N", 0.8568, 0.3488, 0.8454], ["Al", 0.0298, 0.8807, 0.7583], ["O", 0.6621, 0.3322, 0.6291], ["O", 0.6808, 0.3228, 0.6862], ["Dy", 0.9202, 0.9407, 0.8207], ["O", 0.5673, 0.0302, 0.6871], ["O", 0.0505, 0.3227, 0.8002], ["O", 0.8611, 0.2008, 0.6334], ["Dy", 0.6897, 0.5882, 0.7781], ["O", 0.2608, 0.0269, 0.6818], ["O", 0.7412, 0.4137, 0.7776], ["N", 0.0355, 0.4007, 0.6833], ["O", 0.2999, 0.6614, 0.9659], ["Al", 0.433, 0.3923, 0.815], ["Al", 0.6861, 0.3668, 0.7245], ["O", 0.1643, 0.2387, 0.7157], ["N", 0.755, 0.0913, 0.8028], ["O", 0.7946, 0.0549, 0.9145], ["Dy", 0.3983, 0.5494, 0.8796], ["O", 0.21, 0.519, 0.8516], ["Al", 0.7207, 0.6406, 0.8587], ["O", 0.0206, 0.8524, 0.9122], ["O", 0.6799, 0.7441, 0.6929], ["Dy", 0.831, 0.5078, 0.6565], ["O", 0.1683, 0.8516, 0.9642], ["Dy", 0.3614, 0.6743, 0.7686], ["O", 0.532, 0.0184, 0.856], ["N", 0.7419, 0.8137, 0.8467], ["Al", 0.1496, 0.8379, 0.6688], ["O", 0.4438, 0.3317, 0.7789], ["Al", 0.1631, 0.5006, 0.9442], ["O", 0.616, 0.5814, 0.8924], ["O", 0.8235, 0.6707, 0.6292], ["Dy", 0.6458, 0.3076, 0.8561], ["N", 0.1822, 0.3466, 0.6333], ["O", 0.9768, 0.9829, 0.9634], ["N", 0.6665, 0.8352, 0.9612], ["Al", 0.9859, 0.0695, 0.7246], ["O", 0.8322, 0.1534, 0.9669], ["Al", 0.0569, 0.8345, 0.8763], ["O", 0.4455, 0.8358, 0.7341], ["O", 0.9025, 0.6683, 0.8642], ["Dy", 0.6406, 0.9885, 0.758], ["O", 0.259, 0.2875, 0.8883], ["Dy", 0.8371, 0.3037, 0.9327], ["Dy", 0.814, 0.2012, 0.6945], ["Al", 0.5632, 0.0284, 0.817], ["O", 0.7198, 0.3726, 0.9024], ["O", 0.2592, 0.7777, 0.6865], ["O", 0.6554, 0.8395, 0.6316], ["Dy", 0.7084, 0.9652, 0.8725], ["O", 0.9042, 0.7828, 0.7859], ["O", 0.1591, 0.831, 0.6315], ["Al", 0.3552, 0.5027, 0.6482], ["O", 0.5285, 0.1727, 0.8126], ["O", 0.3838, 0.9513, 0.9142], ["Al", 0.0087, 0.8424, 0.9487], ["O", 0.3338, 0.1752, 0.6307], ["O", 0.5057, 0.4854, 0.962], ["O", 0.0961, 0.9885, 0.8549], ["N", 0.1695, 0.4826, 0.7436], ["N", 0.6039, 0.4868, 0.8327], ["Al", 0.1484, 0.172, 0.8613], ["Al", 0.8211, 0.001, 0.9489], ["O", 0.9365, 0.0544, 0.6859], ["Dy", 0.3659, 0.9729, 0.7213], ["O", 0.0143, 0.0082, 0.6304], ["O", 0.0442, 0.4598, 0.9125], ["O", 0.2546, 0.2799, 0.8301], ["Dy", 0.8942, 0.3295, 0.7677], ["O", 0.3453, 0.6547, 0.6315], ["Al", 0.5409, 0.5959, 0.7141], ["O", 0.0027, 0.4895, 0.9646], ["Al", 0.5639, 0.2565, 0.7789], ["O", 0.911, 0.8739, 0.7301], ["Al", 0.027, 0.363, 0.645], ["N", 0.9595, 0.719, 0.6846], ["O", 0.5367, 0.6491, 0.7517], ["Al", 0.3819, 0.8872, 0.8793], ["N", 0.153, 0.3384, 0.9617], ["Dy", 0.6871, 0.5195, 0.9326], ["O", 0.9958, 0.4979, 0.6291], ["O", 0.1477, 0.8231, 0.7445], ["Al", 0.1902, 0.4178, 0.7062], ["Al", 0.2001, 0.4147, 0.823], ["O", 0.3304, 0.5511, 0.9215], ["O", 0.4801, 0.9788, 0.9656], ["Al", 0.8959, 0.2264, 0.827], ["Dy", 0.0241, 0.5353, 0.8706], ["O", 0.6905, 0.3473, 0.9629], ["O", 0.4987, 0.5026, 0.6302], ["N", 0.5805, 0.1738, 0.7445], ["N", 0.3328, 0.1532, 0.9604], ["Dy", 0.8303, 0.8502, 0.6562], ["O", 0.3505, 0.4986, 0.7994], ["N", 0.6788, 0.5366, 0.7257], ["O", 0.8579, 0.6807, 0.9633], ["N", 0.3762, 0.5231, 0.6888], ["Dy", 0.4747, 0.7959, 0.9363], ["Dy", 0.0797, 0.611, 0.7161], ["Dy", 0.501, 0.1586, 0.6574], ["O", 0.4897, 0.9843, 0.6309], ["O", 0.8708, 0.4121, 0.727], ["O", 0.4703, 0.8809, 0.7934], ["Dy", 0.4754, 0.8193, 0.6668], ["Al", 0.3446, 0.001, 0.9477], ["O", 0.0864, 0.0696, 0.7619], ["Dy", 0.1617, 0.1574, 0.6633], ["O", 0.9721, 0.1441, 0.8494]]}, "definitions": "The barrier for holes is the channel's valence edge less the insulator's, and that for electrons is the insulator's conduction edge less the channel's. By our own rule, the glass's valence edge passes over one filled level for every 20 anions, which in oxides usually puts it 0.2 to 0.7 eV under the highest, and with nitrogen can put it further. Its conduction edge passes over up to as many empty levels that are spread over fewer than ten atoms.", "run_times": ["r²SCAN and HSE06 on the channel's crystal in our DFT code (8 atoms): 8 s on 16 vCPUs (Intel Xeon).", "melt, quench and vibrations of the glass with PET-MAD, 6 runs (109 atoms): 1,668 to 1,944 s each on 4 vCPUs (AMD EPYC).", "r²SCAN relaxation of the glass in our DFT code, 6 runs (109 atoms): 128 to 731 s each on 16 vCPUs (AMD EPYC, Intel Xeon).", "levels of the glass in our DFT code, once with HSE06 and twice with dielectric-dependent PBE0, 6 runs (109 atoms): 187 to 543 s each on 16 vCPUs (AMD EPYC, Intel Xeon).", "melt and quench of the insulator on the channel with PET-MAD, 10 runs (283 atoms): 1,103 to 1,355 s each on 16 vCPUs (AMD EPYC).", "r²SCAN relaxation of the stack in our DFT code, 10 runs (379 atoms): 196 to 485 s each on 16 vCPUs (AMD EPYC, Intel Xeon)."]}